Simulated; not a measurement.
{"reaction": "CaF2 → CaF + F", "what": "Loss of F from calcium difluoride as a radical, in the gas", "about": "Each species is calculated as one uncharged molecule in vacuum, in its lowest form found, whatever its form in a real solid, liquid or vapour. Molecules are chosen to fill series, and some have never been made.", "series": ["Loss of F from MF2 as a radical, in the gas", "Loss of X from CaX2 as a radical, in the gas"], "method": {"program": "The DFT code, in Gaussian basis sets, with all electrons and scalar relativity (X2C).", "structures": "Shapes, conformers and spins were searched with the learned potential OrbMol-v2. The lowest few of each spin were then relaxed in PBE0-D3(BJ), which also gave the harmonic vibrations. That used x2c-TZVPPall on C and H, and the energies' basis on other atoms.", "energies": "Single points on those structures, each with a search for lower electronic states, in x2c-TZVPPall (quadruple zeta from K on) with added diffuse functions, and with no counterpoise correction. Open shells are unrestricted, and so is a singlet where that lowers it. Each species has the spin that is lowest in ωB97M-V, which is the main method. ωB97M(2) is a double hybrid.", "CCSD(T)": "On restricted Hartree–Fock orbitals, in x2c-TZVPPall, plus MP2's change on going to x2c-QZVPPall with added diffuse functions. Hf to Hg instead have cc-pwCVTZ-PP and cc-pwCVQZ-PP, with core potentials. The valence is correlated, with any shells just under it, and the rest is frozen. It isn't extrapolated to a complete basis.", "thermal_terms": "An ideal gas at 1 bar, of rigid rotors with PBE0-D3(BJ)'s unscaled harmonic vibrations. The entropy of modes under about 100 cm⁻¹ is damped by Grimme's formula. Only one conformer counts, so entropies and free energies of floppy molecules are rough. All the methods share these terms, and the spin–orbit shift.", "charges_and_bond_orders": "Intrinsic charges and spin populations come from the DFT code's own form of intrinsic atomic orbitals, and bond orders are Wiberg–Mayer indices in similar orbitals.", "spin_orbit_coupling": "Only degenerate radicals' first-order lowering is counted, from their PBE0 orbitals, or for a free atom from the DFT code's built-in PBE atom."}, "check_against_measurements": "This reaction counts as unchecked, as the check had too few cases like it. On 36 measured main-group bond enthalpies (nearly all to H, halogens or alkyls, and none of them to Ga or In), ωB97M-V is off by a mean of 10 kJ/mol (3.1%), and passes the marks that were set beforehand.", "check_of_the_search": "Of 139 random reactions that were searched again, with 2.5 times the effort and other random starts, 0 of 263 species and 2 of 32 saddles came out over 4 kJ/mol lower. The largest fall in a barrier was 41 kJ/mol (13%). The reaction enthalpies moved by a mean of 0.1 kJ/mol (0.04%). That leaves out 1 whose repeat hadn't ended.", "products_less_reactants": {"enthalpy_at_298_K_kJ_per_mol": {"ωB97M-V": 589.5, "PBE0-D3(BJ)": 568.5, "r²SCAN-D4": 586.4, "ωB97M(2)": 569.9, "CCSD(T)": 579.9}, "agreement": "The 5 values agree on its sign. They span 21 kJ/mol, or 4% of ωB97M-V's.", "its_parts_kJ_per_mol": {"ωB97M-V electronic energy": 592.1, "spin–orbit shift": -1.7, "PBE0-D3(BJ) zero-point energy": -3.5, "heating to 298 K": 2.7}, "PBE0-D3(BJ)_entropy_at_298_K_J_per_mol_K": 114, "ωB97M-V_Gibbs_energy_at_1_bar_kJ_per_mol": {"298 K": 556, "500 K": 532, "700 K": 507}, "D3(BJ)_dispersion's_part_of_PBE0's_value_kJ_per_mol": 0.5}, "the_broken_bond_in_PBE0-D3(BJ)": {"ligand": "F", "distances_Å": {"Ca–F": 1.987}, "bond_order": 0.29, "relaxed_force_constant_N_per_m": 225, "ligand's_intrinsic_charge_e": -0.96, "ligand's_Bader_charge_e": -0.83, "electronic_energy_to_part_the_unrelaxed_fragments_kJ_per_mol": 572, "their_relaxation_afterwards_kJ_per_mol": {"the rest": -2, "the ligand": 0}}, "ceilings_on_the_rate": {"method": "A rough ceiling, as no path was searched: the equilibrium constant, times the rate at which the two products would rejoin if every collision of hard spheres 5 Å across did so, and at most kT/h. A barrier to rejoining, a change of spin or the need to line up makes the real rate lower, perhaps by powers of ten. It's the forward rate alone, in the high-pressure limit, so a small molecule at a reactor's pressure can be far slower, and a surface far faster. The rates aren't checked against measurements, and an error of 10 kJ/mol changes one 8-fold at 300 °C. The methods share their entropies, whose error can be tenfold too, and isn't in the spread.", "200 °C": {"log10_of_the_rate_per_s": {"ωB97M-V": -49.0, "PBE0-D3(BJ)": -46.7, "r²SCAN-D4": -48.7, "ωB97M(2)": -46.9, "CCSD(T)": -48.0}, "spread_across_methods_in_powers_of_ten": 2.3, "in_ωB97M-V": {"set_by": "the products' parting", "ΔH_kJ_per_mol": 590, "log10_of_the_prefactor_of_exp(−ΔH/RT)_per_s": 16.1}}, "300 °C": {"log10_of_the_rate_per_s": {"ωB97M-V": -37.7, "PBE0-D3(BJ)": -35.8, "r²SCAN-D4": -37.4, "ωB97M(2)": -35.9, "CCSD(T)": -36.8}, "spread_across_methods_in_powers_of_ten": 1.9, "in_ωB97M-V": {"set_by": "the products' parting", "ΔH_kJ_per_mol": 591, "log10_of_the_prefactor_of_exp(−ΔH/RT)_per_s": 16.1}}, "400 °C": {"log10_of_the_rate_per_s": {"ωB97M-V": -29.7, "PBE0-D3(BJ)": -28.1, "r²SCAN-D4": -29.4, "ωB97M(2)": -28.2, "CCSD(T)": -28.9}, "spread_across_methods_in_powers_of_ten": 1.6, "in_ωB97M-V": {"set_by": "the products' parting", "ΔH_kJ_per_mol": 591, "log10_of_the_prefactor_of_exp(−ΔH/RT)_per_s": 16.1}}}, "species": [{"species": "CaF2", "name": "calcium difluoride", "formula": "CaF2", "spin": "singlet", "starts_relaxed": {"by the learned potential": 8, "by DFT, until clearly higher": 3}, "in_PBE0-D3(BJ)": {"bonds_to_the_centre": [{"ligand": "F", "count": 2, "distances_Å": {"Ca–F": 1.987}, "bond_order": 0.29, "relaxed_force_constant_N_per_m": 225, "ligand's_intrinsic_charge_e": -0.96}], "angles_degrees": {"F–Ca–F": [145]}, "centre's_charge_e": {"intrinsic": 1.92, "Bader": 1.67}, "dipole_moment_D": 4.15, "highest_filled_level_eV": -8.97, "orbital_gap_eV": 7.29, "zero_point_energy_kJ_per_mol": 7.1, "entropy_at_298_K_J_per_mol_K": 274, "strongest_harmonic_infrared_bands_[cm⁻¹,km/mol]": [[519, 30], [592, 326]], "atoms_Å": "Ca 0.000 0.000 0.000; F 1.927 0.351 0.334; F -1.628 0.636 -0.944"}}, {"species": "CaF", "name": "calcium monofluoride", "formula": "CaF", "spin": "doublet", "⟨S²⟩_in_ωB97M-V": 0.75, "starts_relaxed": {"by the learned potential": 8, "by DFT, until clearly higher": 1}, "in_PBE0-D3(BJ)": {"bonds_to_the_centre": [{"ligand": "F", "count": 1, "distances_Å": {"Ca–F": 1.935}, "bond_order": 0.32, "relaxed_force_constant_N_per_m": 270, "ligand's_intrinsic_charge_e": -0.98}], "centre's_charge_e": {"intrinsic": 0.98, "Bader": 0.82}, "centre's_intrinsic_spin_population": 0.98, "dipole_moment_D": 2.75, "highest_filled_level_eV": -4.19, "orbital_gap_eV": 2.34, "zero_point_energy_kJ_per_mol": 3.6, "entropy_at_298_K_J_per_mol_K": 229, "strongest_harmonic_infrared_bands_[cm⁻¹,km/mol]": [[597, 103]], "atoms_Å": "Ca 0.000 0.000 0.000; F 0.199 0.778 1.760"}}, {"species": "F", "name": "fluorine atom", "formula": "F", "smiles": "[F]", "spin": "doublet", "⟨S²⟩_in_ωB97M-V": 0.752}], "run_times": ["search over shapes, conformers and spins, with the learned potential OrbMol-v2, 2 runs (2 to 3 atoms): 11 to 12 s each on 4 vCPUs (AMD EPYC).", "PBE0-D3(BJ) relaxations and vibrations, in the DFT code, 3 runs (1 to 3 atoms): 4 to 42 s each on 4 vCPUs (AMD EPYC).", "single points in four functionals, with PBE0's charges and bond orders, in the DFT code, 3 runs (1 to 3 atoms): 3 to 25 s each on 4 vCPUs (AMD EPYC).", "CCSD(T) in a triple-zeta basis, and MP2 in a quadruple-zeta one, in the DFT code, 3 runs (1 to 3 atoms): 4 to 7 s each on 4 vCPUs (AMD EPYC).", "PBE0-D3(BJ) single points of the two unrelaxed fragments, in the DFT code (2 atoms): 5 s on 4 vCPUs (AMD EPYC)."]}